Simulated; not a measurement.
{"formula": "Ti2GaN", "space_group": "P6_3/mmc", "property": "the elastic constants, and the bulk, shear and Young's moduli, in a hybrid", "method": {"name": "small strains in a hybrid, starting from the crystal as relaxed in PBE0", "program": "dft", "run_in": "PBE0", "as_run": ["The DFT code strained the relaxed crystal in PBE0. Its stresses are corrected for a coarse k-mesh by runs of r²SCAN. r²SCAN has next to no gap there, so a second coarse mesh checks that correction. With unscreened exchange a metal's shear constants may be further off."], "in_general": "The crystal is strained slightly along each independent direction, in the hybrid that relaxed it and its own magnetic order. Each cell's atoms are relaxed on a coarse k-mesh, and r²SCAN's change of stress on a fine one corrects for that, except in a magnetic or correlated insulator, or where a strain nearly closes r²SCAN's gap. The moduli are Hill's means at 0 K. The DFT code relaxes the crystal and each strained cell's atoms, and gives the stresses. Our own scripts combine them and fit the constants.", "caveats": ["Those differ slightly, which adds to the error of any difference between the runs, and can by itself fail a check."]}, "caution": "Some of these results are doubtful; see the notes after them.", "values": {"bulk_modulus_in_GPa": 182, "shear_modulus_in_GPa": 130, "Young's_modulus_in_GPa": 316}, "structure": {"cell": {"a": 2.978, "c": 13.266}, "sites": [["Ti", "4f", "1/3", "2/3", 0.5863], ["Ga", "2c", "1/3", "2/3", 0.25], ["N", "2a", 0, 0, 0]], "relaxed_in": "PBE0", "starting_structure": "a calculated one from the Materials Project"}, "notes_on_the_results": {"notes": ["The DFT code strained the relaxed crystal in PBE0. Its stresses are corrected for a coarse k-mesh by runs of r²SCAN. r²SCAN has next to no gap there, so a second coarse mesh checks that correction. With unscreened exchange a metal's shear constants may be further off.", "Elastic constants in GPa (atoms relaxed under strains of about 2%, x along a and y in the plane of a and b): C₁₁ = 360, C₁₂ = 88.8, C₁₃ = 105, C₃₃ = 324, C₄₄ = 134.", "A polycrystal, by Hill's mean: bulk modulus 182 GPa, shear modulus 130 GPa, Young's modulus 316 GPa, Poisson's ratio 0.21.", "With 300 k-points on the coarse mesh in place of 162, the bulk and shear moduli are 182 and 120 GPa, and single strains' stiffnesses move by up to 21%.", "Held at PBE0's lattice and not its own, and with its atoms relaxed, r²SCAN gives a bulk modulus of 181 GPa and a shear modulus of 125 GPa."], "on_the_method": {"caveats": ["With 300 k-points on the coarse mesh in place of 162, the bulk and shear moduli are 182 and 120 GPa, and single strains' stiffnesses move by up to 21%."]}}, "run_times": {"this_calculation": ["r²SCAN relaxation in a fixed cell for the elastic constants, 5 runs (8 atoms, 2,645 k-points): from 12 s (3 steps) to 5.2 min (5 steps) on 16 vCPUs, summing to 7.2 min.", "PBE0 relaxation in a fixed cell for the elastic constants, 4 runs (8 atoms, 162 k-points): from 2.0 min (5 steps) to 3.5 min (4 steps) on 16 vCPUs, summing to 11 min.", "r²SCAN single point for the elastic constants, 8 runs (8 atoms): from 4 s (162 k-points) to 7 s (300 k-points) on 4 vCPUs (AMD EPYC), summing to 42 s.", "r²SCAN single point for the elastic constants, 2 runs (8 atoms, 2,645 k-points): 11 to 12 s each on 4 vCPUs (AMD EPYC).", "r²SCAN single point for the elastic constants, 2 runs (8 atoms, 2,645 k-points): 14 to 16 s each on 16 vCPUs (AMD EPYC).", "PBE0 single point for the elastic constants, 4 runs (8 atoms, 300 k-points): 34 s to 2.4 min each on 16 vCPUs, summing to 6.2 min.", "Together these used 6.7 vCPU-hours."]}}